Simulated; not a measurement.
{"formula": "BaMg3Zn2", "space_group": "C2/m", "property": "relaxed structure and formation energy", "method": {"name": "r²SCAN", "program": "dft", "known_error": "On alloys and other crystals with few anions or none in our tests, it missed measured formation enthalpies by 0.05 eV per atom and volumes by 1.5% on average. Its competing phases and elements may have used any of our builds. Put on one zero, their energies agreed within 0.13 meV per atom in nine of ten, but about one magnetic run in fifty ended in another state."}, "notes": ["A learned potential took the relaxation's first steps, and DFT finished it. No distortion of lower symmetry was looked for, except any that an order of spins or orbitals brings, so the crystal may be unstable against one.", "The hull is built from a list of measured and predicted phases of these elements, in the same method. Most of those were relaxed by a learned potential and then loosely by DFT, which in a few left the potential's cell as it was.", "The states at the Fermi level are averaged over about 0.1 eV.", "A label such as Mg1 counts that element's sites, in the structure's order.", "The formation energy is relative to bcc Ba, hcp Mg and hcp Zn."], "structure": {"cell": {"a": 17.139, "b": 4.607, "c": 8.593, "beta": 114.55}, "sites": [["Ba", "4i", 0.1544, 0, 0.0683], ["Mg", "4i", 0.0367, 0, 0.3595], ["Mg", "4i", 0.3197, 0, 0.5607], ["Mg", "4i", 0.4098, 0, 0.33], ["Zn", "4i", 0.184, 0, 0.6617], ["Zn", "4i", 0.4831, 0, 0.8426]], "relaxed_in": "r²SCAN", "before_relaxation": {"source": "a calculated one from the Alexandria database", "space_group": "C2/m", "cell": {"a": 17.619, "b": 4.505, "c": 8.711, "beta": 114.7}, "sites": [["Ba", "4i", 0.1525, 0, 0.0655], ["Mg", "4i", 0.0406, 0, 0.3676], ["Mg", "4i", 0.3194, 0, 0.5604], ["Mg", "4i", 0.4094, 0, 0.3265], ["Zn", "4i", 0.1895, 0, 0.6713], ["Zn", "4i", 0.4811, 0, 0.8412]]}}, "values": {"formation_energy_eV_per_atom": -0.138, "energy_above_hull_meV_per_atom": 17, "cohesive_energy_eV_per_atom": 1.82, "band_gap_eV": 0.0, "states_at_fermi_level_per_eV_per_atom": 0.61, "unenhanced_sommerfeld_coefficient_mJ_per_K2_per_mol_of_atoms": 1.43, "density_g_per_cm3": 3.67, "volume_Å3_per_atom": 25.71, "magnetic_order": "none", "dimensions_of_bonding": 3, "is_polar": false, "nearest_neighbours_Å": {"Zn–Zn": 2.52, "Mg–Zn": 2.77, "Ba–Zn": 3.6}, "neighbours": {"Ba": "7 Zn (4 at 3.60, 2 at 3.61 and 1 at 3.73 Å), 8 Mg at 3.77 to 4.01 Å and 4 Ba (2 at 4.54 and 2 at 4.61 Å)", "Mg1": "3 Zn (1 at 2.77 and 2 at 2.82 Å), 7 Mg at 3.10 to 3.35 Å and 2 Ba at 3.77 and 3.81 Å [1 more Zn at 3.71 Å]", "Mg2": "4 Zn (1 at 2.80, 1 at 2.84 and 2 at 2.98 Å), 5 Mg (1 at 2.98, 2 at 3.17 and 2 at 3.23 Å) and 3 Ba (2 at 3.81 and 1 at 4.00 Å)", "Mg3": "3 Zn (1 at 2.80 and 2 at 2.83 Å), 6 Mg at 2.98 to 3.35 Å and 3 Ba (2 at 3.89 and 1 at 4.01 Å)", "Zn1": "6 Mg at 2.77 to 2.98 Å and 3 Ba (2 at 3.61 and 1 at 3.73 Å) [1 more Mg at 3.71 Å]", "Zn2": "1 Zn at 2.52 Å, 4 Mg (1 at 2.80, 2 at 2.82 and 1 at 2.84 Å) and 4 Ba at 3.60 Å"}, "lowest_mixture_of_other_formulas": [{"formula": "BaMg9Zn2", "space_group": "I4_1/amd", "share_of_atoms": 0.462, "formation_energy_eV_per_atom": -0.113, "structure_is_from": "Alexandria"}, {"formula": "BaZn5", "space_group": "Cmcm", "share_of_atoms": 0.308, "formation_energy_eV_per_atom": -0.26, "structure_is_from": "the Materials Project"}, {"formula": "BaMg2", "space_group": "P6_3/mmc", "share_of_atoms": 0.231, "formation_energy_eV_per_atom": -0.097, "structure_is_from": "the Materials Project"}], "energy_above_that_mixture_meV_per_atom": 17}, "notes_on_the_results": {"notes": ["Another structure of this formula, one from Alexandria in space group P6/mmm, lies 4 meV per atom below the crystal, which counts as a tie, and its volume is about 3% smaller.", "No lower state came from starting with parallel spins."]}, "run_times": {"relaxation_and_ground_state": ["The learned potential PET-MAD, first guess at the structure, which DFT may not use (12 atoms): 17 s on 4 vCPUs (AMD EPYC).", "r²SCAN single point, 2 runs (12 atoms): 13 s (108 k-points, light settings) and 34 s (36 k-points, spin-polarised) on 4 vCPUs (AMD EPYC).", "r²SCAN single point, 3 runs (12 atoms): from 10 s (108 k-points, spin-polarised, light settings) to 13 s (324 k-points) on 16 vCPUs (AMD EPYC), summing to 36 s.", "r²SCAN relaxation, 2 runs (12 atoms, 6 steps): 11 s (135 k-points) and 30 s (324 k-points) on 16 vCPUs (AMD EPYC).", "r²SCAN single point with band energies (12 atoms, 160 k-points, bands at 214 k-points): 22 s on 16 vCPUs (AMD EPYC).", "Together these used 31 vCPU-minutes."]}}